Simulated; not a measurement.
{"property": "hyperfine couplings of a paramagnetic defect, as ESR and ENDOR would see them", "host": "zinc-blende GaAs", "formula": "GaAs", "defect": "F on a site of As", "symbol": "F_As", "charge": 1, "spin_S": "1/2", "method": "Every coupling is calculated by DFT, and not measured, in the plane-wave PAW program VASP 6.6.1 (a patched build), with the tensors as in Szász, Hornos, Marsman and Gali (Phys. Rev. B 88, 075202). Each is under its method's name: the screened hybrid HSE06; DD-PBE0, an unscreened hybrid with a share of 1/ε∞ = 0.086 of exact exchange (with ε∞ from r²SCAN in our DFT code); the meta-GGA r²SCAN; or the GGA PBEsol. With less exact exchange a trapped carrier tends to spread further. The cell has 216 sites, on r²SCAN's lattice from our DFT code, with one mean-value k-point, a cutoff of 400 eV and the PAW files As_GW, F and Ga_GW. The starting structure and the spin came from an earlier search over sites, shapes and spins, in r²SCAN and HSE06 in our DFT code. HSE06 relaxed it at that spin, aiming at forces under 0.05 eV/Å. Each method was then made self-consistent at that one structure and spin, from HSE06's orbitals. To show the one k-point's error, which is probably smaller in the hybrids, PBEsol was also run on a 2×2×2 Monkhorst–Pack mesh. The contact term includes VASP's perturbative term for the core's polarisation at F, which VASP finds with a GGA's potential in every method. It leaves out the frozen core's polarisation at As and Ga. No quadrupole coupling is given for Ga, as the field gradient there depends too much on the PAW file or on spin–orbit coupling. The calculation is scalar-relativistic, with no spin–orbit coupling, and so has no g shift and no orbital term. It has no vibrations either. Nuclear spins, moments and abundances are from EasySpin's table, after Stone (IAEA INDC(NDS)-0658 and 0650).", "lab_check": "For nuclei other than transition-metal guests' own, the method passed its check against 73 measured couplings of 45 centres: HSE06's median error in a coupling's size was 7%, with 65 within 30%. DD-PBE0's was 7%, r²SCAN's 10% and PBEsol's 19%. HSE06's median error in 16 measured quadrupole couplings' sizes was 8%, and 58 of 71 centres had the point group of their source's model. Signs weren't checked, and many of the measured values were read from abstracts or from others' tables. Another 8 measured centres have no finished calculation.", "known_error": "In tests in HSE06 on a few centres, the largest coupling of the atom with the most spin changed by up to 7% in a cell twice as large (5 centres, in SiC, AlN, Si₃N₄ and HfO₂), by up to 3% with a higher cutoff and finer grids (9 centres), and by under 1% when relaxed further (10). In the first two of those tests, weaker couplings changed by up to 11% and 6%. All of those were at the Γ point. For five more centres in smaller cells of InGaZnO₄, In₂O₃ and ZnO, three of them at a mean-value point, the higher cutoff and finer grids changed none by over 4%. In narrower gaps the spin reaches further, and the errors are larger: for Se⁺ in Si, in PBEsol, 512 sites on a mesh changed the nearest Si's coupling by about 20%, and a weaker one by over a factor of two. Each PAW file was tested on a few small radicals or free ions, against all-electron X2C in PySCF in the same functional, with the coupling's operator by our own code. Each isotope below has VASP's error in a for the worst test with s-like spin, and for the worst with pure p or d spin, whose a comes from polarisation alone, where there was such a test. Those errors are percentages of the all-electron HSE06 value, and a positive one lies on the side away from zero. With p or d spin, much of r²SCAN's and PBEsol's difference from HSE06 in a is this error in the core's treatment, so b and the atoms' spins compare the functionals more fairly. The field gradients weren't tested in that way. Quadrupole couplings of B, Zn, Ga, Ge and In may be somewhat off. Searching 47 defects again, with three times the random moves, found a state that was over 0.1 eV lower at 5 of their 154 stable charges (3%), all in oxides.", "definitions": "Couplings are for H = S·A·I, with the state's whole spin S, and include the sign of the isotope's magnetic moment. The isotropic part a is the contact term. The axial part b is half of the dipolar principal value of largest size, so an axial tensor has a + 2b along its axis and a − b across it. At g = 2, 28.0 MHz splits a line by 1 mT. Vzz is the electric field gradient's principal value of largest size, and η is |Vxx − Vyy|/|Vzz|. In the methods other than HSE06, b and Vzz are from the principal values whose axes lie nearest to HSE06's. An atom's spin is the net spin, in electrons, of all the space that is nearer to it than to any other atom, so a vacancy's is shared among its neighbours. The parts by angular momentum are those within its PAW sphere, which misses much of a diffuse orbital and can take in some of a neighbour's. Places are in Å from the defect's middle. They and the axes are in the Cartesian frame of the primitive cell below. A small v is a vacancy.", "notes": ["In the search this charge was never the lowest, at any Fermi level in the gap, so it would be seen only out of equilibrium, as after light or irradiation."], "structure_in_HSE06": {"in_words": "One F lies 0.93 Å from a 4-fold site of As, with 2 Ga at 2.04 to 2.05 Å.", "atoms_as_element_x_y_z_spin": ["F 0.00 0.00 0.00 0.08", "Ga 1.29 -0.64 1.44 0.02", "Ga -1.45 -0.64 -1.30 0.02", "Ga -1.46 2.36 1.44 0.41", "Ga 1.52 2.58 -1.54 0.07", "As 2.77 -1.96 0.03 0.00", "As -0.05 -1.95 -2.78 0.00"]}, "spin_on_all_atoms_by_element": {"HSE06": {"As": 0.28, "F": 0.08, "Ga": 0.64}, "DD-PBE0": {"As": 0.3, "F": 0.08, "Ga": 0.62}, "r²SCAN": {"As": 0.29, "F": 0.08, "Ga": 0.64}, "PBEsol": {"As": 0.31, "F": 0.07, "Ga": 0.61}, "PBEsol on the mesh": {"As": 0.31, "F": 0.08, "Ga": 0.61}}, "isotopes": {"¹⁹F": {"I": "1/2", "γ/2π_MHz/T": 40.078, "natural_abundance_percent": 100.0, "tests_on_radicals": {"with s-like spin": {"all_electron_a_in_HSE06_MHz": 999, "VASP's_error_percent": {"HSE06": -1, "r²SCAN": 7, "PBEsol": 0}}, "with pure p spin": {"all_electron_a_in_HSE06_MHz": 153, "VASP's_error_percent": {"HSE06": 32, "r²SCAN": 205, "PBEsol": 59}}, "VASP's_error_in_b_in_HSE06_percent": 1}}, "⁶⁹Ga": {"I": "3/2", "γ/2π_MHz/T": 10.248, "Q_barn": 0.171, "natural_abundance_percent": 60.108, "tests_on_radicals": {"with s-like spin": {"all_electron_a_in_HSE06_MHz": 1783, "VASP's_error_percent": {"HSE06": 1, "r²SCAN": -4, "PBEsol": 1}}, "with pure p spin": {"all_electron_a_in_HSE06_MHz": -310, "VASP's_error_percent": {"HSE06": 6, "r²SCAN": 39, "PBEsol": 2}}, "VASP's_error_in_b_in_HSE06_percent": 3}}, "⁷⁵As": {"I": "3/2", "γ/2π_MHz/T": 7.315, "Q_barn": 0.314, "natural_abundance_percent": 100.0, "tests_on_radicals": {"with s-like spin": {"all_electron_a_in_HSE06_MHz": 1127, "VASP's_error_percent": {"HSE06": 2, "r²SCAN": -3, "PBEsol": 3}}, "with pure p spin": {"all_electron_a_in_HSE06_MHz": -25.0, "VASP's_error_percent": {"HSE06": 43, "r²SCAN": 218, "PBEsol": -30}}, "VASP's_error_in_b_in_HSE06_percent": 1}}}, "about_the_shells": "No symmetry was imposed on the runs. The approximate point group has those of the crystal's operations that keep the nearby atoms within 0.07 Å (0.2 Å in a flexible network, if its bonds match), and the main spins and their couplings within 15%, in HSE06 or on a mesh if one was run. Spins and tensors are averaged over it, since the supercell and its k-point often have less symmetry than the defect. Where they split like nuclei by more than that, the group found is too low. A shell is the nuclei of one element that lie about as far from the defect's middle and whose principal values match within about 5% of the largest, by symmetry or by chance. Its values are their mean, and its place, neighbours and axis are those of one of them. Only the defect's own atoms, those with the most spin and the most strongly coupled are given, and none that lies nearly as close to the defect's image in the next cell. The values are for one frozen structure, whose spin can be gathered on fewer atoms than ESR finds. A real centre that hops or tunnels between like distortions shows their average, and one on another of the host's sites may differ.", "approximate_point_group": "Cs", "shells": [{"nucleus": "¹⁹F", "count": 1, "role": "the defect's own", "place_Å": "0.00 0.00 0.00", "from_the_nearest_atom_with_the_most_spin_Å": 3.13, "neighbours": "2 Ga at 2.04 to 2.05 Å", "spin_on_each_atom": {"HSE06": 0.079, "DD-PBE0": 0.076, "r²SCAN": 0.075, "PBEsol": 0.075, "PBEsol on the mesh": 0.076}, "spin_in_its_sphere_in_HSE06": {"s": 0.005, "p": 0.009}, "isotropic_a_MHz": {"HSE06": 487, "DD-PBE0": 502, "r²SCAN": 485, "PBEsol": 524, "PBEsol on the mesh": 540}, "core's_part_of_a_in_HSE06_MHz": -5.75, "axial_b_MHz": {"HSE06": 25.7, "DD-PBE0": 24.0, "r²SCAN": 28.6, "PBEsol": 21.2, "PBEsol on the mesh": 21.8}, "principal_values_in_HSE06_MHz": [539, 464, 460], "axis_of_b_in_HSE06": "-0.33 0.89 0.33"}, {"nucleus": "⁶⁹Ga", "count": 1, "role": "the one with the most spin in HSE06", "place_Å": "-1.46 2.36 1.44", "neighbours": "3 As at 2.45 to 2.48 Å", "spin_on_each_atom": {"HSE06": 0.407, "DD-PBE0": 0.36, "r²SCAN": 0.393, "PBEsol": 0.321, "PBEsol on the mesh": 0.324}, "spin_in_its_sphere_in_HSE06": {"s": 0.097, "p": 0.196, "d": -0.001}, "isotropic_a_MHz": {"HSE06": 1507, "DD-PBE0": 1277, "r²SCAN": 1438, "PBEsol": 1073, "PBEsol on the mesh": 1082}, "axial_b_MHz": {"HSE06": 79.5, "DD-PBE0": 71.7, "r²SCAN": 80.2, "PBEsol": 63.5, "PBEsol on the mesh": 64.2}, "principal_values_in_HSE06_MHz": [1666, 1429, 1427], "axis_of_b_in_HSE06": "-0.58 0.57 0.58"}, {"nucleus": "⁶⁹Ga", "count": 1, "place_Å": "-4.33 2.34 4.31", "from_the_nearest_atom_with_the_most_spin_Å": 4.06, "neighbours": "4 As at 2.45 to 2.47 Å", "spin_on_each_atom": {"HSE06": 0.021, "DD-PBE0": 0.021, "r²SCAN": 0.021, "PBEsol": 0.02, "PBEsol on the mesh": 0.019}, "spin_in_its_sphere_in_HSE06": {"s": 0.007, "p": 0.01, "d": 0.002}, "isotropic_a_MHz": {"HSE06": 103, "DD-PBE0": 100, "r²SCAN": 103, "PBEsol": 95.6, "PBEsol on the mesh": 84.5}, "axial_b_MHz": {"HSE06": 4.98, "DD-PBE0": 4.65, "r²SCAN": 5.34, "PBEsol": 4.2, "PBEsol on the mesh": 4.22}, "principal_values_in_HSE06_MHz": [113, 98.7, 97.0], "axis_of_b_in_HSE06": "-0.44 0.78 0.44"}, {"nucleus": "⁷⁵As", "count": 2, "place_Å": "-0.09 3.78 2.91", "from_the_nearest_atom_with_the_most_spin_Å": 2.45, "neighbours": "4 Ga at 2.44 to 2.46 Å", "spin_on_each_atom": {"HSE06": 0.058, "DD-PBE0": 0.056, "r²SCAN": 0.057, "PBEsol": 0.051, "PBEsol on the mesh": 0.051}, "spin_in_its_sphere_in_HSE06": {"s": 0.004, "p": 0.023, "d": 0.002}, "isotropic_a_MHz": {"HSE06": 74.8, "DD-PBE0": 58.3, "r²SCAN": 77.4, "PBEsol": 46.0, "PBEsol on the mesh": 47.6}, "axial_b_MHz": {"HSE06": 17.6, "DD-PBE0": 17.0, "r²SCAN": 18.0, "PBEsol": 15.5, "PBEsol on the mesh": 15.4}, "principal_values_in_HSE06_MHz": [110, 59.3, 55.0], "axis_of_b_in_HSE06": "0.44 0.63 0.64", "quadrupole_coupling_eQVzz/h_MHz": {"HSE06": 16.0, "DD-PBE0": 19.4, "r²SCAN": 17.3, "PBEsol": 22.0, "PBEsol on the mesh": 21.5}, "η_in_HSE06": 0.72}, {"nucleus": "⁶⁹Ga", "count": 2, "place_Å": "-4.35 5.19 1.50", "from_the_nearest_atom_with_the_most_spin_Å": 4.04, "neighbours": "4 As at 2.45 to 2.46 Å", "spin_on_each_atom": {"HSE06": 0.024, "DD-PBE0": 0.022, "r²SCAN": 0.023, "PBEsol": 0.021, "PBEsol on the mesh": 0.021}, "spin_in_its_sphere_in_HSE06": {"s": 0.006, "p": 0.011, "d": 0.003}, "isotropic_a_MHz": {"HSE06": 97.1, "DD-PBE0": 89.9, "r²SCAN": 94.7, "PBEsol": 80.7, "PBEsol on the mesh": 85.7}, "axial_b_MHz": {"HSE06": 5.69, "DD-PBE0": 5.28, "r²SCAN": 6.01, "PBEsol": 4.71, "PBEsol on the mesh": 4.73}, "principal_values_in_HSE06_MHz": [108, 92.3, 90.5], "axis_of_b_in_HSE06": "-0.46 0.48 0.75"}, {"nucleus": "⁷⁵As", "count": 1, "place_Å": "-2.89 0.95 2.87", "from_the_nearest_atom_with_the_most_spin_Å": 2.48, "neighbours": "4 Ga at 2.45 to 2.48 Å", "spin_on_each_atom": {"HSE06": 0.04, "DD-PBE0": 0.038, "r²SCAN": 0.039, "PBEsol": 0.035, "PBEsol on the mesh": 0.038}, "spin_in_its_sphere_in_HSE06": {"s": 0.003, "p": 0.014, "d": 0.002}, "isotropic_a_MHz": {"HSE06": 62.9, "DD-PBE0": 52.0, "r²SCAN": 66.5, "PBEsol": 43.6, "PBEsol on the mesh": 37.0}, "axial_b_MHz": {"HSE06": 11.2, "DD-PBE0": 10.6, "r²SCAN": 11.2, "PBEsol": 9.43, "PBEsol on the mesh": 10.6}, "principal_values_in_HSE06_MHz": [85.2, 53.7, 49.7], "axis_of_b_in_HSE06": "-0.63 -0.44 0.63", "quadrupole_coupling_eQVzz/h_MHz": {"HSE06": 17.6, "DD-PBE0": 20.4, "r²SCAN": 19.0, "PBEsol": 22.6, "PBEsol on the mesh": 22.5}, "η_in_HSE06": 0.6}, {"nucleus": "⁶⁹Ga", "count": 1, "place_Å": "1.52 2.58 -1.54", "from_the_nearest_atom_with_the_most_spin_Å": 4.21, "neighbours": "3 As at 2.40 to 2.42 Å", "spin_on_each_atom": {"HSE06": 0.074, "DD-PBE0": 0.085, "r²SCAN": 0.077, "PBEsol": 0.092, "PBEsol on the mesh": 0.084}, "spin_in_its_sphere_in_HSE06": {"s": 0.003, "p": 0.037, "d": 0.001}, "isotropic_a_MHz": {"r²SCAN": 45.4, "PBEsol": 41.1, "PBEsol on the mesh": 31.1}, "axial_b_MHz": {"HSE06": 14.9, "DD-PBE0": 18.2, "r²SCAN": 16.7, "PBEsol": 20.3, "PBEsol on the mesh": 18.4}, "principal_values_in_HSE06_MHz": [60.4, 16.2, 15.6], "axis_of_b_in_HSE06": "0.56 0.61 -0.56"}, {"nucleus": "⁷⁵As", "count": 2, "caution": "Some of these results are doubtful; see the notes after them.", "place_Å": "-0.09 6.59 5.74", "from_the_nearest_atom_with_the_most_spin_Å": 6.19, "neighbours": "4 Ga at 2.45 Å", "spin_on_each_atom": {"HSE06": 0.017, "DD-PBE0": 0.017, "r²SCAN": 0.018, "PBEsol": 0.017, "PBEsol on the mesh": 0.017}, "spin_in_its_sphere_in_HSE06": {"s": 0.002, "p": 0.008}, "isotropic_a_MHz": {"HSE06": 42.1, "DD-PBE0": 40.8, "r²SCAN": 43.6, "PBEsol": 40.4, "PBEsol on the mesh": 42.9}, "axial_b_MHz": {"HSE06": 5.73, "DD-PBE0": 5.85, "r²SCAN": 6.21, "PBEsol": 5.68, "PBEsol on the mesh": 5.6}, "principal_values_in_HSE06_MHz": [53.6, 36.9, 35.9], "axis_of_b_in_HSE06": "0.50 0.59 0.64", "quadrupole_coupling_eQVzz/h_MHz": {"HSE06": -3.28, "DD-PBE0": -4.43, "r²SCAN": -3.66, "PBEsol": -5.6, "PBEsol on the mesh": -1.3}, "η_in_HSE06": 0.56, "notes_on_the_results": {"caution": ["Between the one k-point and the mesh, PBEsol differs by over a third in this shell's quadrupole coupling, so every method is rough there."]}}], "agreement_between_methods": {"about": "Each is against HSE06. The overlap is 1 − Σ|s − s′|/Σ(|s| + |s′|) over all atoms, and is 1 where their spins are the same. The counts and the mean are over the shells above that have a principal value of 5 MHz or more in HSE06, and the mean is of the changes' sizes, in the principal value whose axis lies nearest to that of HSE06's largest.", "DD-PBE0": {"overlap_of_the_atoms'_spins": 0.94, "shells_with_the_same_sign_of_a": "8 of 8", "same_strongest_shell": true, "mean_change_in_the_largest_principal_value_percent": 10}, "r²SCAN": {"overlap_of_the_atoms'_spins": 0.98, "shells_with_the_same_sign_of_a": "8 of 8", "same_strongest_shell": true, "mean_change_in_the_largest_principal_value_percent": 6}, "PBEsol": {"overlap_of_the_atoms'_spins": 0.89, "shells_with_the_same_sign_of_a": "8 of 8", "same_strongest_shell": true, "mean_change_in_the_largest_principal_value_percent": 19}}, "host_crystal": {"space_group": "F-43m", "primitive_cell_Å": ["2.8340 -2.8341 0.0000", "-2.8340 0.0000 -2.8340", "2.8340 2.8341 0.0000"], "supercell_matrix": [[3, 6, 3], [3, 0, 3], [3, 0, -3]], "nearest_image_Å": 17}, "run_times": ["a rough start in PBEsol or PBEsol+U, an HSE06 relaxation, and the couplings in HSE06 and then in the three other methods, and in PBEsol on a mesh, in VASP (216 atoms): 10,518 s on 32 vCPUs (AMD EPYC)."]}